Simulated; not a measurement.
{"formula": "Hf2RhGe2", "space_group": "C2/m", "property": "optical response and colour of a metal", "method": {"name": "r²SCAN", "program": "dft", "known_error": "In our tests on 21 metals, its reflectance near 633 nm missed the measured one by 4 percentage points in the median, but by 19 to 28 in copper, TiN and AuAl₂, and in an earlier test by 38 in VN."}, "notes": ["The spectrum is that of independent particles, without local fields or spin–orbit coupling. The free electrons' damping isn't calculated, but taken as 0.1 eV. The transitions between bands are smeared by 0.1 eV, and their lifetimes, which would smooth peaks and dips, are left out.", "A reflectance is a flat surface's at normal incidence, and the colour is that of its mirror reflection in daylight. They and ε are means over polarisations. The film is free-standing and has that mean ε, and the sunlight is AM1.5G. The sphere is far smaller than the wavelength, and a value for a range is a mean over photon energy.", "The lowest plasmon is taken as the first energy at which ε₁ rises through zero with an ε₂ under 2, or under 5 if that zero is sharp. The strongest peak of energy loss can lie far higher. Over 8 eV ε₁ often grazes zero, so the plasmon can be many eV wide, and another zero could have counted. Its energy hasn't been tested against measurement."], "structure": {"cell": {"a": 10.1, "b": 4.028, "c": 9.563, "beta": 117.53}, "sites": [["Hf", "4i", 0.0054, 0, 0.1797], ["Hf", "4i", 0.1836, 0, 0.6032], ["Rh", "4i", 0.2826, 0, 0.1431], ["Ge", "4i", 0.3629, 0, 0.9304], ["Ge", "4i", 0.4683, 0, 0.6175]], "relaxed_in": "r²SCAN", "starting_structure": "a calculated one from the Alexandria database"}, "values": {"unscreened_plasma_energy_of_free_electrons_eV": 3.09, "least_unscreened_plasma_energy_over_polarisations_eV": 2.66, "polarisation_of_plasmon_and_onset": "in the direction in which the crystal conducts best", "lowest_plasmon_eV": 19.16, "interband_onset_eV": null, "reflectance_percent": {"450 nm": 48, "550 nm": 53, "633 nm": 49, "650 nm": 49}, "permittivity_at_633_nm": {"ε1": 8.7, "ε2": 21}, "interband_ε2": {"0.5 eV": 52, "0.75 eV": 30, "1 eV": 24, "1.25 eV": 22, "1.5 eV": 21, "2 eV": 21, "3 eV": 13, "5 eV": 10}, "colour_CIELAB": {"L*": 77, "a*": -2, "b*": 4, "C*": 4}, "sunlight_absorbed_by_an_opaque_piece_percent": 48, "daylight_through_a_10_nm_film_percent": 22, "width_of_hyperbolic_range_eV": 0.0, "absorption_of_a_small_sphere_in_water_um2_per_um3": {"400 to 700 nm": 13, "700 to 1350 nm": 5.2}, "mean_interband_ε2_from_800_to_2500_nm": 28}, "ground_state": {"method": "r²SCAN", "program": "dft", "energy_above_hull_meV_per_atom": 35, "magnetic_order": "none"}, "notes_on_the_results": {"notes": ["The free electrons' plasma energy is 3.09 eV (3.6 at 6° from a, 2.9 along b and 2.7 nearly perpendicular to the ab plane). The plasmon is given for light polarised in the direction in which the crystal conducts best. That polarisation's ε₁ first rises through zero at 0.89 eV, but with an ε₂ of 25 that is too damped to count as a plasmon. The lowest zero that is sharp, or has little loss, is the plasmon at 19.16 eV.", "For light polarised in the direction in which the crystal conducts best, the ε₂ of the transitions between bands is already over 1 at 0.3 eV, the lowest energy that is looked at, so no onset is given. A clear window, in which it stays under 1 just above the plasmon, is looked for only where the plasmon lies under 5 eV.", "At 633 nm, depending on the polarisation, the reflectance runs from 44 to 52%, a contrast of 7 points by the unrounded values.", "The absorption of a small sphere of it in water has no strong, clear peak between 0.5 and 5 eV, but rises to 40 μm² per μm³ by 5 eV. The sphere's plasmon needs ε₁ near −3.5 and a small ε₂.", "From 5.92 eV to 6.58 eV, ε₁ is negative for one polarisation and positive for another, and that is the widest of several such stretches. But to count as hyperbolic it has to be larger in size than ε₂ in both, and no such range is 0.05 eV wide. Within that stretch it comes nearest at 6.28 eV, where ε is −0.51 + 10i along b and 0.22 + 9.2i at 20° from c."]}, "run_times": {"this_property": ["r²SCAN single point with independent-particle optics (10 atoms, 450 k-points, 181 bands, k·p interpolation between the k-points): 1.8 min on 16 vCPUs (Intel Xeon)."]}}